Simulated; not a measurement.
{"formula": "BaBiMgF7", "space_group": "P2_1/c", "property": "orbital make-up of the electronic states", "method": {"name": "r²SCAN, with Löwdin's projections of the states", "program": "our DFT code", "known_error": "In our tests on 61 crystals, our DFT code and VASP agreed within 0.05 eV on a centre and 1 point on a share nine times in ten, but another choice of orbitals often changes a share by 10 to 60% of itself, and typically moves a centre by 0.1 eV, or by 0.3 for an early metal's d and 0.7 for a metal's p."}, "notes": ["Our DFT code projects the states on free atoms' orbitals, made orthogonal by Löwdin's method, and our own script averages over energy, so counts and shares are approximate.", "A shell's centre is the mean energy of the middle 80% of its filled states, over all its element's atoms, and its marks are the means around their 10% and 90% points. Its count includes its share of the bonds, so a formally empty shell has one too.", "What a shell has below the lowest energy that is counted, as in the 2s bands of N, O and F, is left out, so its count can be short.", "Energies are from the valence-band top, and states are counted down to −12 eV, or −17 for Ba 5p and Bi 6s. A shell may have gaps between its marks, so its centre is a mean and needn't be a level. Weight in a distant band can pull a mark far out, and the centre too.", "The shares of the highest filled and the lowest empty state are means over any states that are degenerate with them. Those within 0.3 eV can differ, since a flatter band nearby can outweigh that state.", "The rest of the states lies in shells that aren't named, such as most elements' outer s, or in no orbital, as between the atoms. Most metals' empty p shells aren't projected on, so their neighbours' counts and shares take in part of that weight.", "The empty d shell of Ba is projected on for the shares, and not for the counts.", "The d shell of Ba is wide enough to take in part of the neighbours' states, so its weight in the filled states can be too high.", "These states are calculated without spin–orbit coupling, which would split Ba 5p and Bi 6p.", "The remaining notes are on the crystal's structure and ground state.", "Without spin–orbit coupling, the gap in r²SCAN of a compound of Pb, Bi or Po can be far wider than the real one, as it is in PbTe and Bi₂Te₃.", "With spin–orbit coupling a gap in r²SCAN is usually too narrow, so it needn't be nearer the real one than the gap without."], "caution": "The crystal's structure or ground state is in some doubt; see the notes after the results.", "structure": {"cell": {"a": 5.595, "b": 10.859, "c": 9.663, "beta": 93.56}, "sites": [["Ba", "4e", 0.247, 0.155, 0.0262], ["Bi", "4e", 0.2745, 0.5785, 0.1382], ["Mg", "4e", 0.2067, 0.6483, 0.7937], ["F", "4e", 0.0037, 0.7096, 0.2268], ["F", "4e", 0.077, 0.1128, 0.5914], ["F", "4e", 0.0922, 0.551, 0.6383], ["F", "4e", 0.3178, 0.7292, 0.9707], ["F", "4e", 0.3535, 0.0016, 0.3845], ["F", "4e", 0.3948, 0.5198, 0.35], ["F", "4e", 0.478, 0.7492, 0.2254]], "relaxed_in": "r²SCAN", "starting_structure": "a calculated one from the Alexandria database"}, "values": {"filled_shells": {"Ba 5p": {"electrons_per_atom": 6.0, "centre_eV": -9.28, "lower_mark_eV": -9.4, "upper_mark_eV": -8.3}, "Bi 6s": {"electrons_per_atom": 1.9, "centre_eV": -6.85, "lower_mark_eV": -8.8, "upper_mark_eV": -0.1}, "Bi 6p": {"electrons_per_atom": 1.0, "centre_eV": -3.8, "lower_mark_eV": -4.3, "upper_mark_eV": -2.5}, "F 2p": {"electrons_per_atom": 5.7, "centre_eV": -2.3, "lower_mark_eV": -3.9, "upper_mark_eV": -1.2}}, "shares_within_0.3_eV_of_the_valence_band_top_percent": {"F 2p": 74, "Bi 6s": 23, "Bi 6p": 1, "Ba 5d": 1, "the rest": 2}, "shares_within_0.3_eV_of_the_conduction_band_bottom_percent": {"Bi 6p": 69, "F 2p": 15, "Ba 5d": 4, "Bi 6s": 1, "the rest": 12}, "shares_of_the_highest_filled_state_percent": {"F 2p": 74, "Bi 6s": 23, "Bi 6p": 1, "Ba 5d": 1, "the rest": 1}, "shares_of_the_lowest_empty_state_percent": {"Bi 6p": 67, "F 2p": 14, "Ba 5d": 5, "Bi 6s": 1, "the rest": 13}}, "ground_state": {"method": "r²SCAN", "program": "our DFT code", "energy_above_hull_meV_per_atom": 43, "magnetic_order": "none"}, "notes_on_the_results": {"notes": ["The highest energy at which Ba 5p holds most of the states is −9.16 eV, and the next band begins 0.45 eV above that.", "The remaining notes are on the crystal's structure and ground state.", "The ground state's band edges weren't searched for again with spin–orbit coupling, so its gap with that may be too wide."]}, "run_times": {"this_property": ["Our DFT code, r²SCAN single point with density of states, 2 runs (40 atoms, 45 k-points, 300-point k-mesh for the density of states): 72 to 91 s each on 16 vCPUs (AMD EPYC).", "Of these, the runs added for the analysis of the shells (methods run: r²SCAN) used 19 vCPU-minutes.", "Of these, the runs added for the analysis of the band edges (methods run: r²SCAN) used 24 vCPU-minutes.", "A calculation may also rest on runs that weren't added for it."]}}